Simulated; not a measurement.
{"formula": "LaCu4Ge2", "space_group": "Cmmm", "property": "relaxed structure and formation energy", "method": {"name": "r²SCAN", "program": "dft", "known_error": "On alloys and other crystals with few anions or none in our tests, it missed measured formation enthalpies by 0.05 eV per atom and volumes by 1.5% on average. Its competing phases and elements may have used any of our builds. Put on one zero, their energies agreed within 0.13 meV per atom in nine of ten, but about one magnetic run in fifty ended in another state."}, "notes": ["A learned potential took the relaxation's first steps, and DFT finished it. No distortion of lower symmetry was looked for, except any that an order of spins or orbitals brings, so the crystal may be unstable against one.", "The hull is built from a list of measured and predicted phases of these elements, in the same method. Most of those were relaxed by a learned potential and then loosely by DFT, which in a few left the potential's cell as it was.", "In our tests the cohesive energies of 22 transition metals missed by 0.4 eV per atom on average, and a compound carries its elements' errors in proportion.", "The states at the Fermi level are averaged over about 0.1 eV.", "A label such as Cu1 counts that element's sites, in the structure's order.", "The formation energy is relative to double hcp La, fcc Cu and diamond Ge.", "Our list of phases has no other structure of this formula, so none was compared."], "values": {"formation_energy_eV_per_atom": -0.355, "energy_above_hull_meV_per_atom": 74, "cohesive_energy_eV_per_atom": 4.25, "band_gap_eV": 0.0, "states_at_fermi_level_per_eV_per_atom": 0.3, "unenhanced_sommerfeld_coefficient_mJ_per_K2_per_mol_of_atoms": 0.71, "density_g_per_cm3": 7.83, "volume_Å3_per_atom": 16.31, "magnetic_order": "none", "dimensions_of_bonding": 3, "is_polar": false, "nearest_neighbours_Å": {"Cu–Ge": 2.42, "La–Ge": 3.24}, "neighbours": {"La": "8 Ge at 3.24 Å and 8 Cu (4 at 3.28 and 4 at 3.29 Å)", "Cu1": "2 Ge at 2.43 Å, 8 Cu (2 at 2.53, 2 at 2.55 and 4 at 2.96 Å) and 2 La at 3.29 Å", "Cu2": "3 Ge (2 at 2.42 and 1 at 2.68 Å), 8 Cu (4 at 2.55 and 4 at 2.96 Å) and 2 La at 3.28 Å", "Ge": "5 Cu (2 at 2.42, 2 at 2.43 and 1 at 2.68 Å), 1 Ge at 2.62 Å and 4 La at 3.24 Å"}, "lowest_mixture_of_other_formulas": [{"formula": "LaCu2Ge2", "space_group": "I4/mmm", "share_of_atoms": 0.714, "formation_energy_eV_per_atom": -0.601, "structure_is_from": "the Materials Project"}, {"formula": "Cu", "share_of_atoms": 0.286}], "energy_above_that_mixture_meV_per_atom": 74}, "structure": {"cell": {"a": 4.178, "b": 13.048, "c": 4.188}, "sites": [["La", "2a", 0, 0, 0], ["Cu", "4i", 0, 0.305, 0], ["Cu", "4j", 0, 0.1939, 0.5], ["Ge", "4j", 0, 0.3994, 0.5]], "relaxed_in": "r²SCAN", "before_relaxation": {"source": "a guess, made by putting other elements into a known structure and scaling its cell", "space_group": "Cmmm", "cell": {"a": 4.202, "b": 13.367, "c": 4.199}, "sites": [["La", "2a", 0, 0, 0], ["Cu", "4i", 0, 0.3058, 0], ["Cu", "4j", 0, 0.1928, 0.5], ["Ge", "4j", 0, 0.4022, 0.5]]}}, "notes_on_the_results": {"notes": ["No lower state came from starting with parallel spins."]}, "run_times": {"relaxation_and_ground_state": ["The learned potential PET-MAD, first guess at the structure, which DFT may not use (7 atoms): 10 s on 4 vCPUs (Intel Xeon).", "r²SCAN single point, 5 runs (7 atoms): from 9 s (270 k-points, light settings) to 23 s (768 k-points) on 4 vCPUs, summing to 69 s.", "r²SCAN relaxation, 2 runs (7 atoms): 9 s (336 k-points, 5 steps) and 9 s (768 k-points, 4 steps) on 16 vCPUs (AMD EPYC).", "r²SCAN single point with band energies (7 atoms, 400 k-points, bands at 318 k-points): 10 s on 16 vCPUs (AMD EPYC).", "Together these used 13 vCPU-minutes."]}}